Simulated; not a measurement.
{"formula": "Sc3GeN", "space_group": "P4/mbm", "property": "shifts of the vibrations at Γ with pressure", "method": {"name": "harmonic modes at Γ, from force constants by displacements in r²SCAN, in cells with 2% less and more volume, with the shape and atoms relaxed, in the same magnetic order", "program": "The DFT code, with our own scripts for the modes and their slopes", "known_error": "In our only test on a metal, Sb, the slope was nearly twice the measured one, while in 14 insulators without moments, half of 62 measured slopes, all under 10 cm⁻¹ per GPa, were met within 0.4."}, "notes": ["A Grüneisen parameter is −d ln ν/d ln V, and a slope is that times the frequency over the bulk modulus, both at zero pressure and 0 K.", "In our tests, two codes' Grüneisen parameters differed by up to 0.15 for lines above 170 cm⁻¹, and mostly by up to 0.4 for those from 90 to 150, and none under 90 was compared. For a line near 90 cm⁻¹ that pressure softens fast, they were −5.9 and −4.4.", "In our tests on 20 non-magnetic metals in r²SCAN, 1.5 times the k-points along each axis changed the highest line's Grüneisen parameter by 3% or less in 18, and by 10 and 14% in the other two.", "The k-points can move a metal's low modes far: in our tests a denser mesh raised one by half in one metal, and made a large imaginary one real in another."], "caution": "Some of these results are doubtful; see the notes after them.", "structure": {"cell": {"a": 6.095, "c": 4.446}, "sites": [["Sc", "2a", 0, 0, 0], ["Sc", "4h", 0.2026, 0.7026, 0.5], ["Ge", "2d", 0, 0.5, 0], ["N", "2b", 0, 0, 0.5]], "relaxed_in": "r²SCAN", "starting_structure": "a calculated one, made by putting other elements into a structure from the Materials Project or the Crystallography Open Database and relaxing it with the learned potential PET-OMat"}, "values": {"highest_mode_slope_cm-1_per_GPa": 7.5, "highest_mode_gruneisen_parameter": 1.78, "least_gruneisen_parameter_of_modes_from_50_cm-1": -0.7, "modes": [{"frequency_cm-1": 86, "symmetry": "Eu", "allowed_in": "infrared", "gruneisen_parameter": 2.4, "slope_cm-1_per_GPa": 1.7, "kinetic_energy_and_motion": "Ge 77%, Sc 22%"}, {"frequency_cm-1": 119, "symmetry": "B1u", "allowed_in": "neither Raman nor infrared", "gruneisen_parameter": 1.4, "slope_cm-1_per_GPa": 1.4, "kinetic_energy_and_motion": "Ge 78%, Sc 22%"}, {"frequency_cm-1": 136, "symmetry": "A1g", "allowed_in": "Raman", "gruneisen_parameter": -0.7, "slope_cm-1_per_GPa": -0.8, "kinetic_energy_and_motion": "Sc 100%"}, {"frequency_cm-1": 161, "symmetry": "Eu", "allowed_in": "infrared", "gruneisen_parameter": 1.5, "slope_cm-1_per_GPa": 2.0, "kinetic_energy_and_motion": "Sc 81%, Ge 18%"}, {"frequency_cm-1": 182, "symmetry": "Eu", "allowed_in": "infrared", "gruneisen_parameter": 1.72, "slope_cm-1_per_GPa": 2.6, "kinetic_energy_and_motion": "Sc 62%, Ge 37%"}, {"frequency_cm-1": 188, "symmetry": "A2u", "allowed_in": "infrared", "gruneisen_parameter": 1.39, "slope_cm-1_per_GPa": 2.2, "kinetic_energy_and_motion": "Ge 66%, Sc 31%"}, {"frequency_cm-1": 207, "symmetry": "Eg", "allowed_in": "Raman", "gruneisen_parameter": 1.0, "slope_cm-1_per_GPa": 1.7, "kinetic_energy_and_motion": "Sc 100%"}, {"frequency_cm-1": 211, "symmetry": "Eu", "allowed_in": "infrared", "gruneisen_parameter": 1.26, "slope_cm-1_per_GPa": 2.2, "kinetic_energy_and_motion": "Sc 66%, Ge 33%"}, {"frequency_cm-1": 224, "symmetry": "A1u", "allowed_in": "neither Raman nor infrared", "gruneisen_parameter": 0.55, "slope_cm-1_per_GPa": 1.0, "kinetic_energy_and_motion": "Sc 79%, N 21%"}, {"frequency_cm-1": 238, "symmetry": "B1g", "allowed_in": "Raman", "gruneisen_parameter": 3.45, "slope_cm-1_per_GPa": 6.8, "kinetic_energy_and_motion": "Sc 100%"}, {"frequency_cm-1": 240, "symmetry": "B2g", "allowed_in": "Raman", "gruneisen_parameter": 1.89, "slope_cm-1_per_GPa": 3.8, "kinetic_energy_and_motion": "Sc 100%"}, {"frequency_cm-1": 256, "symmetry": "B1u", "allowed_in": "neither Raman nor infrared", "gruneisen_parameter": 1.14, "slope_cm-1_per_GPa": 2.4, "kinetic_energy_and_motion": "Sc 78%, Ge 22%"}, {"frequency_cm-1": 287, "symmetry": "Eu", "allowed_in": "infrared", "gruneisen_parameter": 0.78, "slope_cm-1_per_GPa": 1.9, "kinetic_energy_and_motion": "Sc 88%"}, {"frequency_cm-1": 301, "symmetry": "A2u", "allowed_in": "infrared", "gruneisen_parameter": 0.85, "slope_cm-1_per_GPa": 2.1, "kinetic_energy_and_motion": "Sc 93%"}, {"frequency_cm-1": 354, "symmetry": "A2g", "allowed_in": "neither Raman nor infrared", "gruneisen_parameter": 1.69, "slope_cm-1_per_GPa": 5.0, "kinetic_energy_and_motion": "Sc 100%"}, {"frequency_cm-1": 448, "symmetry": "A1u", "allowed_in": "neither Raman nor infrared", "gruneisen_parameter": 2.44, "slope_cm-1_per_GPa": 9.1, "kinetic_energy_and_motion": "N 79%, Sc 21%; stretches Sc–N"}, {"frequency_cm-1": 477, "symmetry": "A2u", "allowed_in": "infrared", "gruneisen_parameter": 2.17, "slope_cm-1_per_GPa": 8.6, "kinetic_energy_and_motion": "N 85%, Sc 15%; stretches Sc–N"}, {"frequency_cm-1": 484, "symmetry": "Eu", "allowed_in": "infrared", "gruneisen_parameter": 2.11, "slope_cm-1_per_GPa": 8.5, "kinetic_energy_and_motion": "N 83%, Sc 17%; stretches Sc–N"}, {"frequency_cm-1": 504, "symmetry": "Eu", "allowed_in": "infrared", "gruneisen_parameter": 1.78, "slope_cm-1_per_GPa": 7.5, "kinetic_energy_and_motion": "N 97%; stretches Sc–N"}], "bulk_modulus_GPa": 120, "percent_change_of_axes_for_1_percent_of_volume": {"a": 0.32, "c": 0.37}}, "ground_state": {"method": "r²SCAN", "program": "dft", "energy_above_hull_meV_per_atom": 72, "magnetic_order": "ferromagnetic"}, "notes_on_the_results": {"notes": ["If it's really a metal, free electrons largely hide the infrared lines.", "A separate calculation of its harmonic spectrum, by frozen waves, found no imaginary mode at its own wavevectors.", "The remaining notes are on the crystal's structure and ground state.", "DFT often gives a metal weak moments that the real one lacks, so this one's may not be real."]}, "run_times": {"this_property": ["r²SCAN relaxation in a fixed cell, 5 runs (10 atoms, 504 k-points, spin-polarised): from 17 s (1 step) to 32 s (3 steps) on 16 vCPUs (AMD EPYC), summing to 2.0 min.", "r²SCAN finite-difference Γ-point phonons with their ground state, 3 runs (10 atoms, 504 k-points, spin-polarised): 6.0 to 6.6 min each on 16 vCPUs (Intel Xeon), summing to 19 min.", "Together these used 5.5 vCPU-hours."]}}